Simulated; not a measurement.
{"formula": "HfTiSi4", "space_group": "Amm2", "property": "orbital make-up of the electronic states", "method": {"name": "r²SCAN, with Löwdin's projections of the states", "program": "our DFT code", "known_error": "In our tests on 61 crystals, our DFT code and VASP agreed within 0.05 eV on a centre and 1 point on a share nine times in ten, but another choice of orbitals often changes a share by 10 to 60% of itself, and typically moves a centre by 0.1 eV, or by 0.3 for an early metal's d and 0.7 for a metal's p."}, "notes": ["Our DFT code projects the states on free atoms' orbitals, made orthogonal by Löwdin's method, and our own script averages over energy, so counts and shares are approximate.", "A shell's centre is the mean energy of the middle 80% of its filled states, over all its element's atoms, and its marks are the means around their 10% and 90% points. Its count includes its share of the bonds, so a formally empty shell has one too.", "Energies are from the Fermi level, and states are counted down to −17 eV. A shell may have gaps between its marks, so its centre is a mean and needn't be a level. Weight in a distant band can pull a mark far out, and the centre too.", "Densities of states are of both spins, and are converged to about 5%, except beside narrow peaks and in dips. Those at the Fermi level are averaged over about 0.1 eV, so beside a steep edge they take in its tail.", "The rest of the states lies in shells that aren't named, such as most elements' outer s, or in no orbital, as between the atoms. Most metals' empty p shells aren't projected on, so their neighbours' counts and shares take in part of that weight.", "These states are calculated without spin–orbit coupling, which would split Hf 5d."], "values": {"filled_shells": {"Hf 5d": {"electrons_per_atom": 3.5, "centre_eV": -3.37, "lower_mark_eV": -8.3, "upper_mark_eV": -1.0}, "Ti 3d": {"electrons_per_atom": 3.2, "centre_eV": -2.6, "lower_mark_eV": -6.6, "upper_mark_eV": -0.7}, "Si 3p": {"electrons_per_atom": 2.8, "centre_eV": -4.49, "lower_mark_eV": -9.5, "upper_mark_eV": -1.8}}, "states_at_the_fermi_level_per_eV_per_atom": 0.19, "mean_states_per_eV_per_atom_in_ranges_from_the_fermi_level": {"−1.5 to 0 eV": 0.25, "−0.3 to 0 eV": 0.19, "0 to 0.3 eV": 0.26, "0 to 1.5 eV": 0.48}, "shares_at_the_fermi_level_percent": {"Ti 3d": 46, "Hf 5d": 24, "Si 3p": 23, "the rest": 7}, "states_at_the_fermi_level_per_eV_per_atom_of_its_element": {"Hf 5d": 0.27, "Ti 3d": 0.52, "Si 3p": 0.065}}, "structure": {"cell": {"a": 3.603, "b": 3.59, "c": 14.104}, "sites": [["Hf", "2a", 0, 0, 0], ["Ti", "2b", 0.5, 0, 0.2095], ["Si", "2a", 0, 0, 0.3502], ["Si", "2a", 0, 0, 0.669], ["Si", "2b", 0.5, 0, 0.5583], ["Si", "2b", 0.5, 0, 0.8504]], "relaxed_in": "r²SCAN", "starting_structure": "a calculated one, made by putting other elements into a structure from the Materials Project or the Crystallography Open Database and relaxing it with the learned potential PET-OMat"}, "ground_state": {"method": "r²SCAN", "program": "our DFT code", "energy_above_hull_meV_per_atom": 11, "magnetic_order": "none"}, "notes_on_the_results": {"notes": ["Within 1.5 eV of the Fermi level the density of states, per eV and atom and averaged over about 0.1 eV, is highest (0.86) at the upper end of that range. Within 1.5 eV of the Fermi level it is lowest (0.17) at −0.10 eV."]}, "run_times": {"this_property": ["Our DFT code, r²SCAN single point with density of states (6 atoms, 10×10×10 k-mesh, 6,498-point k-mesh for the density of states): 38 s on 16 vCPUs (AMD EPYC)."]}}